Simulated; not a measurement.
{"material": "amorphous P₀.₆Ho₀.₄O₂.₁ on GaN", "family": "amorphous insulators on GaN and silicon carbide", "design": {"channel": "GaN", "host": "P", "guest": "Ho", "share": 0.4, "nitrogen": 0}, "what": "one cell of amorphous P₀.₆Ho₀.₄O₂.₁", "formula": "Ho14O71P20", "method": "Quenched from the melt with the learned potential PET-MAD, which also gave the vibrations, and relaxed with its cell in r²SCAN (our DFT code). The gap with vibrations is from one snapshot, so its difference from the gap at rest is noisy. A gap is at Γ. It passes over one filled level for every 20 anions, and up to as many empty ones that are spread over fewer than ten atoms. The optical permittivity is from r²SCAN in VASP.", "check_against_measurements": {"summary": "Barriers for holes were compared with 18 photoemission values from three groups, mostly of simple oxides on GaN. A change of insulator within one group's values was 0.63 eV off, against 1.03 eV for predicting no change, but among the metal oxides alone it was hardly better than predicting no change. Barriers for electrons failed the same check (1.6 eV off, no better than no change), and oxynitrides, the interface's own dipole and the other properties are unchecked.", "properties": {"barrier for holes": {"bar": "missed, with an error in a change of 0.63 eV, where 0.5 was allowed and predicting no change gives 1.03", "least_change_taken_as_resolved": "0.65 eV"}}, "failed": {"barrier for electrons": "an error in a change of 1.63 eV, against a bar of 0.50 and 1.60 for predicting no change"}}, "known_limit": "Against 12 measured cases on GaN and SiC, ten of this method's conduction edges were within about 0.8 eV, as often high as low. MgO's was about 3 eV too low, and that of an oxide of Al and Ti 1.5 eV too high. So a change in the barrier for electrons between insulators was no better than predicting none. Where our DFT code holds a lanthanide's 4f shell in the core, it uses pslibrary's PAW files with an added f projector. That projector was set by agreement with VASP, so a repeat in VASP isn't wholly independent.", "caveats": ["The learned potential treated Ho as Y. DFT has Ho with its 4f shell in the core, so the edges leave out any 4f levels.", "By our own rule, a cell is partly crystallised if its cations' strongest Bragg peak is over half a perfect crystal's. Glassy ones have 0.15 to 0.4 of it, and some lie between.", "The hybrid's gaps of these glasses can miss those of real films by about 2 eV either way. Silica's is 9.9 eV against a measured 8.9 (Afanas'ev and Stesmans, 2000), and MgO's barriers on GaN are 2.3 eV for holes and 0.1 for electrons, against a measured 1.2 and 2.8 (Supardan and colleagues, 2019)."], "quench_ps": 14.7, "partly_crystallised": false, "density_g_cm3": 4.439, "optical_permittivity_zz": 2.59, "gap_ev": {"r2scan": 5.673, "hse06": 6.749, "dielectric_dependent_pbe0": 8.865, "dielectric_dependent_pbe0_with_vibrations": 8.537}, "cations": {"Ho": {"anions_around": 6.786, "median_bond_angstrom": 2.299}, "P": {"anions_around": 4.0, "median_bond_angstrom": 1.528}}, "largest_force_left_ev_angstrom": 0.048, "structure_from_learned_potential": {"lattice_angstrom": [[11.584, 0.0, 0.0], [0.0, 11.584, 0.0], [0.0, 0.0, 11.584]], "sites_fractional": [["Ho", 0.9759, 0.7864, 0.1794], ["O", 0.0282, 0.4976, 0.6248], ["O", 0.3793, 0.0348, 0.5839], ["Ho", 0.8533, 0.8887, 0.4481], ["O", 0.3577, 0.8612, 0.2777], ["O", 0.4791, 0.1742, 0.7011], ["O", 0.8076, 0.7649, 0.8236], ["O", 0.7218, 0.0103, 0.4], ["O", 0.3873, 0.9074, 0.0313], ["O", 0.1647, 0.7676, 0.2953], ["O", 0.7652, 0.3262, 0.1795], ["O", 0.4453, 0.3869, 0.4673], ["O", 0.7582, 0.5253, 0.3589], ["O", 0.2138, 0.0898, 0.9031], ["P", 0.2781, 0.8394, 0.0387], ["Ho", 0.3749, 0.6678, 0.2598], ["O", 0.4257, 0.461, 0.7629], ["O", 0.9703, 0.4953, 0.3623], ["Ho", 0.5338, 0.3057, 0.854], ["P", 0.4914, 0.0496, 0.6524], ["O", 0.8555, 0.8779, 0.6447], ["Ho", 0.0327, 0.3542, 0.4959], ["P", 0.8961, 0.7881, 0.7289], ["O", 0.6374, 0.7198, 0.9816], ["O", 0.2379, 0.4998, 0.9594], ["O", 0.1655, 0.2925, 0.9543], ["O", 0.8642, 0.4282, 0.0192], ["P", 0.685, 0.491, 0.6878], ["O", 0.0907, 0.4336, 0.0995], ["O", 0.2566, 0.6056, 0.7459], ["O", 0.4194, 0.6079, 0.6038], ["O", 0.9732, 0.953, 0.0455], ["P", 0.6694, 0.0624, 0.9778], ["Ho", 0.6258, 0.3936, 0.3777], ["O", 0.193, 0.9884, 0.3361], ["P", 0.1942, 0.4022, 0.0299], ["O", 0.5181, 0.0703, 0.3561], ["O", 0.3346, 0.1446, 0.1647], ["O", 0.6626, 0.1167, 0.8632], ["P", 0.5383, 0.4829, 0.1091], ["Ho", 0.1366, 0.6532, 0.8928], ["O", 0.3723, 0.2349, 0.918], ["Ho", 0.3108, 0.212, 0.5925], ["P", 0.0264, 0.1169, 0.5898], ["P", 0.9321, 0.5489, 0.6915], ["P", 0.3317, 0.4005, 0.4032], ["O", 0.6862, 0.3112, 0.9718], ["P", 0.385, 0.5829, 0.7427], ["O", 0.9518, 0.5576, 0.8203], ["O", 0.5948, 0.8566, 0.1584], ["P", 0.2519, 0.2112, 0.8779], ["P", 0.8733, 0.5808, 0.3254], ["Ho", 0.0313, 0.0929, 0.3212], ["P", 0.2742, 0.2498, 0.2052], ["O", 0.9564, 0.2602, 0.3606], ["O", 0.7853, 0.0717, 0.0508], ["O", 0.6767, 0.4996, 0.0814], ["O", 0.5773, 0.095, 0.063], ["O", 0.6657, 0.9222, 0.9606], ["O", 0.6744, 0.5828, 0.7772], ["O", 0.3412, 0.2916, 0.3166], ["O", 0.7948, 0.795, 0.0974], ["O", 0.1336, 0.1657, 0.5184], ["O", 0.2903, 0.3556, 0.1187], ["O", 0.9537, 0.1208, 0.9204], ["O", 0.0169, 0.8028, 0.7799], ["O", 0.2306, 0.247, 0.7528], ["O", 0.9588, 0.1518, 0.1401], ["P", 0.9225, 0.076, 0.0386], ["O", 0.6246, 0.5301, 0.5665], ["O", 0.1973, 0.9062, 0.1357], ["O", 0.647, 0.371, 0.7092], ["O", 0.203, 0.8388, 0.9291], ["O", 0.4495, 0.6782, 0.8069], ["O", 0.0031, 0.6927, 0.0142], ["O", 0.3077, 0.5083, 0.3357], ["O", 0.2872, 0.7158, 0.0824], ["O", 0.4978, 0.6018, 0.1443], ["O", 0.5134, 0.6407, 0.4155], ["O", 0.9584, 0.2252, 0.619], ["O", 0.1486, 0.2394, 0.2354], ["O", 0.5934, 0.7423, 0.5987], ["O", 0.5213, 0.9537, 0.7348], ["Ho", 0.0716, 0.9782, 0.8633], ["P", 0.5356, 0.6405, 0.5432], ["O", 0.8864, 0.7051, 0.3731], ["O", 0.4881, 0.4329, 0.002], ["O", 0.8195, 0.4792, 0.6534], ["O", 0.8879, 0.5939, 0.1931], ["Ho", 0.6013, 0.7846, 0.7941], ["O", 0.0675, 0.0458, 0.6908], ["P", 0.6232, 0.0904, 0.4315], ["Ho", 0.9571, 0.3506, 0.2012], ["P", 0.6708, 0.8199, 0.0604], ["Ho", 0.468, 0.0058, 0.1837], ["O", 0.5361, 0.4048, 0.2163], ["O", 0.9455, 0.9285, 0.2949], ["O", 0.6558, 0.2181, 0.4328], ["O", 0.5965, 0.0532, 0.5625], ["Ho", 0.8354, 0.6238, 0.9838], ["O", 0.9037, 0.6746, 0.6461], ["O", 0.2334, 0.3696, 0.4863], ["P", 0.7485, 0.3801, 0.0604], ["P", 0.2256, 0.8815, 0.2722], ["O", 0.9644, 0.0389, 0.5003]]}, "structure_after_r2scan": {"lattice_angstrom": [[11.701, 0.4, -0.325], [0.4, 11.415, 0.043], [-0.325, 0.043, 11.406]], "sites_fractional": [["Ho", 0.9922, 0.7947, 0.1775], ["O", 0.0308, 0.483, 0.6367], ["O", 0.4066, 0.0216, 0.5699], ["Ho", 0.8609, 0.8998, 0.4321], ["O", 0.3638, 0.8467, 0.2865], ["O", 0.4801, 0.1738, 0.6933], ["O", 0.8081, 0.773, 0.8152], ["O", 0.7179, 0.0145, 0.3819], ["O", 0.3766, 0.8899, 0.0447], ["O", 0.176, 0.7612, 0.3068], ["O", 0.7526, 0.3537, 0.2059], ["O", 0.4614, 0.3913, 0.4545], ["O", 0.769, 0.5454, 0.3725], ["O", 0.2107, 0.0778, 0.8966], ["P", 0.2659, 0.8331, 0.0473], ["Ho", 0.3778, 0.6483, 0.2602], ["O", 0.4243, 0.4586, 0.7576], ["O", 0.9824, 0.5028, 0.3681], ["Ho", 0.5213, 0.3057, 0.8599], ["P", 0.5142, 0.0509, 0.6431], ["O", 0.8566, 0.8732, 0.6264], ["Ho", 0.0511, 0.3573, 0.4924], ["P", 0.8935, 0.7849, 0.7209], ["O", 0.6575, 0.7232, 0.982], ["O", 0.2232, 0.4896, 0.9496], ["O", 0.1587, 0.2834, 0.9383], ["O", 0.8384, 0.4165, 0.0229], ["P", 0.6962, 0.4802, 0.7084], ["O", 0.0738, 0.4241, 0.0794], ["O", 0.2618, 0.6226, 0.7485], ["O", 0.4167, 0.6082, 0.5984], ["O", 0.9725, 0.9591, 0.0444], ["P", 0.6608, 0.069, 0.9936], ["Ho", 0.6349, 0.4128, 0.3658], ["O", 0.2002, 0.983, 0.3509], ["P", 0.18, 0.3924, 0.0175], ["O", 0.5114, 0.0794, 0.3547], ["O", 0.3229, 0.129, 0.1644], ["O", 0.6377, 0.1283, 0.8788], ["P", 0.5213, 0.5149, 0.0938], ["Ho", 0.1354, 0.6575, 0.8944], ["O", 0.3683, 0.2206, 0.9152], ["Ho", 0.3078, 0.1868, 0.5856], ["P", 0.0236, 0.1216, 0.5836], ["P", 0.9341, 0.5356, 0.701], ["P", 0.3426, 0.3936, 0.3987], ["O", 0.6565, 0.3063, 0.0077], ["P", 0.3874, 0.587, 0.7403], ["O", 0.9578, 0.5496, 0.8317], ["O", 0.6084, 0.8526, 0.1634], ["P", 0.2493, 0.1978, 0.8702], ["P", 0.8786, 0.5867, 0.3243], ["Ho", 0.0375, 0.0997, 0.3198], ["P", 0.2722, 0.2429, 0.2063], ["O", 0.9601, 0.2703, 0.3594], ["O", 0.7828, 0.0842, 0.0576], ["O", 0.658, 0.5143, 0.0771], ["O", 0.5753, 0.09, 0.0855], ["O", 0.6712, 0.9292, 0.9692], ["O", 0.6936, 0.581, 0.7918], ["O", 0.3545, 0.285, 0.3088], ["O", 0.81, 0.7963, 0.1047], ["O", 0.1313, 0.1565, 0.5133], ["O", 0.2787, 0.345, 0.1121], ["O", 0.9359, 0.1264, 0.9138], ["O", 0.0136, 0.7989, 0.7776], ["O", 0.2281, 0.2318, 0.7406], ["O", 0.9587, 0.1642, 0.1353], ["P", 0.9163, 0.0853, 0.0366], ["O", 0.6253, 0.5146, 0.5843], ["O", 0.1915, 0.9038, 0.1466], ["O", 0.6617, 0.3651, 0.7469], ["O", 0.1901, 0.8427, 0.9332], ["O", 0.4621, 0.6734, 0.8036], ["O", 0.0058, 0.69, 0.0176], ["O", 0.2947, 0.5024, 0.3327], ["O", 0.2651, 0.705, 0.0855], ["O", 0.4814, 0.6417, 0.1099], ["O", 0.5199, 0.6214, 0.4156], ["O", 0.9658, 0.2392, 0.6126], ["O", 0.152, 0.2451, 0.2471], ["O", 0.5889, 0.7324, 0.6004], ["O", 0.5578, 0.9558, 0.729], ["Ho", 0.0605, 0.9823, 0.8605], ["P", 0.5352, 0.6284, 0.5478], ["O", 0.8983, 0.7167, 0.3507], ["O", 0.4696, 0.4489, 0.9952], ["O", 0.8255, 0.4635, 0.6671], ["O", 0.8814, 0.5729, 0.1889], ["Ho", 0.608, 0.7773, 0.7924], ["O", 0.0639, 0.042, 0.6854], ["P", 0.6237, 0.1017, 0.4204], ["Ho", 0.9519, 0.3655, 0.1999], ["P", 0.6848, 0.8225, 0.0657], ["Ho", 0.4671, 0.9911, 0.1898], ["O", 0.5131, 0.4591, 0.2182], ["O", 0.956, 0.9397, 0.288], ["O", 0.6545, 0.2283, 0.4142], ["O", 0.6149, 0.069, 0.5574], ["Ho", 0.8442, 0.6194, 0.9863], ["O", 0.8987, 0.6626, 0.6482], ["O", 0.254, 0.3538, 0.484], ["P", 0.7267, 0.3876, 0.0759], ["P", 0.2324, 0.8745, 0.2856], ["O", 0.9566, 0.0511, 0.4912]]}, "run_times": ["r²SCAN and HSE06 on the channel's crystal in our DFT code (4 atoms): 11 s on 16 vCPUs (Intel Xeon).", "melt, quench and vibrations of the glass with PET-MAD, 6 runs (105 atoms): 837 to 3,979 s each on 4 vCPUs (AMD EPYC, Intel Xeon).", "r²SCAN relaxation of the glass in our DFT code, 6 runs (105 atoms): 219 to 714 s each on 16 vCPUs (Intel Xeon).", "levels of the glass in our DFT code, once with HSE06 and twice with dielectric-dependent PBE0, 6 runs (105 atoms): 305 to 453 s each on 16 vCPUs (Intel Xeon).", "melt and quench of the insulator on the channel with PET-MAD, 10 runs (289 atoms): 990 to 1,743 s each on 16 vCPUs (AMD EPYC, Intel Xeon).", "r²SCAN relaxation of the stack in our DFT code, 10 runs (379 atoms): 553 to 1,644 s each on 16 vCPUs (Intel Xeon)."]}